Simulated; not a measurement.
{"formula": "Co3Ni2Pd2", "space_group": "C2/m", "property": "Bader charges", "method": {"name": "r²SCAN, with Bader's analysis of the density", "program": "our DFT code", "known_error": "In our tests on over 100 crystals, our DFT code's and VASP's mean charges of an element differed by 0.01 e in the median, and by about 0.3 e at most, in perchlorates, where our DFT code's match a calculation with all the electrons."}, "notes": ["A Bader charge is not an oxidation state: in a salt it's usually smaller, and in an alloy it also counts how the atoms share the space.", "Our own script averages the atoms' charges, and gives any maximum of the density on a bond between two like atoms of a non-metal or metalloid to those atoms.", "Electrons between the atoms, as in an electride, count as an atom's unless the density has a maximum there.", "The remaining notes are on the crystal's structure and ground state.", "r²SCAN puts the magnetic metals Cr, Fe and Co too low in energy beside many of their compounds, so one that has been made can seem unstable, most of all where that element is among its competing phases.", "r²SCAN can give a metal moments that are too large, or that the real one lacks, and can choose the wrong order."], "caution": "The crystal's structure or ground state is in some doubt; see the notes after the results.", "values": {"mean_charges_e": {"Co": 0.19, "Ni": 0.03, "Pd": -0.32}, "mean_basin_volumes_Å3": {"Co": 10.8, "Ni": 11.1, "Pd": 15.4}}, "structure": {"cell": {"a": 9.189, "b": 2.86, "c": 6.542, "beta": 97.08}, "sites": [["Co", "2a", 0, 0, 0], ["Co", "4i", 0.2913, 0, 0.8757], ["Ni", "4i", 0.4098, 0, 0.2568], ["Pd", "4i", 0.1297, 0, 0.4156]], "relaxed_in": "r²SCAN", "starting_structure": "a calculated one from the Alexandria database"}, "ground_state": {"method": "r²SCAN", "program": "our DFT code", "energy_above_hull_meV_per_atom": 66, "magnetic_order": "ferromagnetic"}, "notes_on_the_results": {"notes": ["The remaining notes are on the crystal's structure and ground state.", "The crystal's relaxation moved far from the starting structure."]}, "run_times": {"this_property": ["Our DFT code, r²SCAN single point with Bader charges (7 atoms, 1,152 k-points, spin-polarised): 58 s on 16 vCPUs (AMD EPYC)."]}}